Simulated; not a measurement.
{"formula": "Ba2Pt6GaSb", "space_group": "C2/m", "property": "plasma frequency and Fermi velocity", "method": {"name": "r²SCAN", "program": "The DFT code and BoltzTraP2 26.3.1", "known_error": "In our tests on 28 metals, its plasma frequencies missed the measured ones by 13% in the median and were mostly too high, most of all in the magnets Fe and FeSn, at 1.7 and 2.6 times the measured."}, "notes": ["BoltzTraP2 interpolated the bands from 694 irreducible k-points. The sums over the Fermi surface are at 300 K, without spin–orbit coupling. The plasma frequency is Drude's, unscreened. All electrons are taken to have one mean free path λ, which isn't calculated. Correlations that make electrons heavier are left out."], "structure": {"cell": {"a": 12.662, "b": 5.662, "c": 8.608, "beta": 131.72}, "sites": [["Ba", "4i", 0.2565, 0, 0.6997], ["Pt", "4i", 0.2452, 0, 0.1183], ["Pt", "8j", 0.0332, 0.2432, 0.7848], ["Ga", "2a", 0, 0, 0], ["Sb", "2d", 0, 0.5, 0.5]], "relaxed_in": "r²SCAN", "starting_structure": "a calculated one from the Alexandria database"}, "values": {"plasma_frequency_eV": 3.29, "rms_fermi_velocity_1e5_m_per_s": 5.64, "resistivity_times_mean_free_path_1e-16_ohm_m2": 27.1, "lowest_plasma_frequency_eV": 2.1, "highest_plasma_frequency_eV": 3.89, "resistivity_times_mean_free_path_along_best_axis_1e-16_ohm_m2": 20.1, "resistivity_times_mean_free_path_along_worst_axis_1e-16_ohm_m2": 59.9}, "ground_state": {"method": "r²SCAN", "program": "dft", "energy_above_hull_meV_per_atom": 51, "magnetic_order": "none"}, "notes_on_the_results": {"notes": ["The plasma frequency is 3.89 eV along b, 3.58 at 13° from the normal to the ab plane and 2.10 at 13° from a, with a root mean square of 3.29. On their own k-mesh, these sums have 0.30 states per eV and atom at the Fermi level.", "The resistivity times λ is 20.1 × 10⁻¹⁶ Ω m² along b, 22.6 at 17° from the normal to the ab plane and 59.9 at 17° from a, with a harmonic mean of 27.1."]}, "run_times": {"this_property": ["r²SCAN single point with band energies, 5 runs (10 atoms, 200 k-points): from 14 s (bands at 95 k-points) to 39 s (bands at 280 k-points) on 16 vCPUs, summing to 2.0 min.", "BoltzTraP2, band interpolation and Boltzmann transport, 3 runs (10 atoms, 4 bands): from 5 s (95 irreducible k-points) to 7 s (694 irreducible k-points) on 4 vCPUs (AMD EPYC), summing to 17 s.", "Together these used 33 vCPU-minutes."]}}